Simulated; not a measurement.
{"formula": "Ag2GaS3", "space_group": "Cc", "property": "phonon spectrum", "method": {"name": "harmonic phonons by finite displacements in r²SCAN", "program": "The DFT code for the forces and phonopy 4.13 for the interpolation, with our own scripts for the force constants and sums", "known_error": "In our tests on crystals that r²SCAN makes metals without moments, the entropy at 298 K was typically 2% from the measured one and at worst 13% too low (13 crystals), the highest optical frequency at Γ, without any longitudinal shift, typically 4% and at worst 14% (14), and the zone's boundary wasn't tested."}, "notes": ["The force constants are from frozen waves at 6 distinct wavevectors, on a superlattice that is at least 13 Å across. The softest waves were calculated again with more k-points.", "The electrons are smeared by 0.15 eV, which weakens any anomaly that comes from the Fermi surface.", "The sums over the modes are given whether or not the crystal survives to each temperature, and leave out anharmonicity, thermal expansion and the electrons' part.", "The k-points can move a metal's low modes far: in our tests a denser mesh raised one by half in one metal, and made a large imaginary one real in another.", "An instability that the Fermi surface causes between the calculated wavevectors could be missed, as could a weak one to a uniform strain.", "The Debye temperature is that of a Debye spectrum with the same mean frequency, and can lie far from the usual one, which rests on the sound waves.", "The dispersion's lines are in the reciprocal axes of the conventional cell, and run from Γ up to the wave that doubles the primitive cell. A point with * is interpolated, which is least sure for the lowest branches, and can make a real mode imaginary.", "Wavevectors q are in the reciprocal axes of the conventional cell. After ≡ comes the shortest equivalent one."], "structure": {"cell": {"a": 6.794, "b": 12.171, "c": 6.678, "beta": 107.46}, "sites": [["Ag", "4a", 0, 0.0896, 0], ["Ag", "4a", 0.0071, 0.2523, 0.5009], ["Ga", "4a", 0.0191, 0.4218, 0.0123], ["S", "4a", 0.368, 0.4181, 0.1146], ["S", "4a", 0.3917, 0.2331, 0.6141], ["S", "4a", 0.3963, 0.0725, 0.149]], "relaxed_in": "r²SCAN", "starting_structure": "a calculated one from the Open Quantum Materials Database"}, "values": {"has_imaginary_modes": false, "highest_frequency_cm-1": 349, "optical_frequencies_at_gamma_cm-1": [39, 39, 45, 50, 57, 58, 69, 69, 74, 94, 124, 125, 138, 147, 164, 212, 214, 230, 236, 241, 244, 245, 257, 259, 271, 288, 308, 329, 334, 338, 343, 346, 347], "frequencies_at_zone_boundary_cm-1": {"q = (1/2, 1/2, 0)": [30, 33, 39, 41, 46, 50, 57, 59, 63, 72, 77, 90, 93, 117, 132, 138, 148, 163, 207, 211, 233, 237, 240, 242, 247, 252, 266, 267, 285, 308, 326, 330, 335, 340, 343, 349], "q = (1, 0, 0) ≡ (0, 1, 0)": [30, 34, 38, 40, 40, 46, 49, 52, 54, 68, 80, 91, 98, 115, 128, 137, 146, 164, 210, 214, 234, 237, 243, 244, 248, 249, 267, 268, 285, 307, 326, 332, 333, 338, 345, 348], "q = (0, 0, 1/2)": [30, 30, 34, 34, 49, 49, 60, 60, 65, 65, 76, 76, 110, 110, 131, 131, 151, 151, 211, 211, 234, 234, 242, 242, 248, 248, 261, 261, 301, 301, 326, 326, 341, 341, 347, 347], "q = (1/2, 1/2, 1/2)": [34, 37, 41, 42, 45, 49, 52, 57, 59, 63, 72, 77, 115, 119, 133, 136, 152, 154, 206, 212, 229, 238, 241, 243, 249, 252, 259, 268, 298, 301, 324, 327, 336, 337, 341, 347], "q = (1, 0, 1/2) ≡ (0, 1, 1/2)": [38, 38, 41, 41, 48, 48, 57, 57, 67, 67, 79, 79, 122, 122, 131, 131, 149, 149, 210, 210, 236, 236, 242, 242, 246, 246, 261, 261, 300, 300, 325, 325, 337, 337, 345, 345]}, "dispersion_cm-1": {"(ζ, 0, 0)": {"ζ = 0": [0, 0, 0, 39, 39, 45, 50, 57, 58, 69, 69, 74, 94, 124, 125, 138, 147, 164, 212, 214, 230, 236, 241, 244, 245, 257, 259, 271, 288, 308, 329, 334, 338, 343, 346, 347], "ζ = 1/2*": [28, 35, 37, 43, 48, 49, 53, 59, 61, 74, 77, 89, 93, 125, 128, 137, 148, 163, 207, 211, 234, 234, 239, 246, 246, 253, 264, 267, 286, 308, 327, 329, 336, 339, 345, 346], "ζ = 1": [30, 34, 38, 40, 40, 46, 49, 52, 54, 68, 80, 91, 98, 115, 128, 137, 146, 164, 210, 214, 234, 237, 243, 244, 248, 249, 267, 268, 285, 307, 326, 332, 333, 338, 345, 348]}, "(0, ζ, 0)": {"ζ = 0": [0, 0, 0, 39, 39, 45, 50, 57, 58, 69, 69, 74, 94, 124, 125, 138, 147, 164, 212, 214, 230, 236, 241, 244, 245, 257, 259, 271, 288, 308, 329, 334, 338, 343, 346, 347], "ζ = 1/2*": [17, 23, 39, 43, 47, 49, 52, 53, 61, 65, 68, 75, 94, 119, 129, 137, 147, 164, 210, 214, 234, 236, 241, 244, 246, 251, 265, 270, 287, 308, 328, 332, 334, 341, 345, 349], "ζ = 1": [30, 34, 38, 40, 40, 46, 49, 52, 54, 68, 80, 91, 98, 115, 128, 137, 146, 164, 210, 214, 234, 237, 243, 244, 248, 249, 267, 268, 285, 307, 326, 332, 333, 338, 345, 348]}, "(0, 0, ζ)": {"ζ = 0": [0, 0, 0, 39, 39, 45, 50, 57, 58, 69, 69, 74, 94, 124, 125, 138, 147, 164, 212, 214, 230, 236, 241, 244, 245, 257, 259, 271, 288, 308, 329, 334, 338, 343, 346, 347], "ζ = 1/4*": [19, 19, 35, 38, 47, 49, 51, 61, 63, 65, 69, 76, 92, 122, 127, 136, 148, 159, 211, 213, 231, 236, 238, 245, 246, 253, 259, 268, 292, 306, 326, 331, 339, 343, 347, 347], "ζ = 1/2": [30, 30, 34, 34, 49, 49, 60, 60, 65, 65, 76, 76, 110, 110, 131, 131, 151, 151, 211, 211, 234, 234, 242, 242, 248, 248, 261, 261, 301, 301, 326, 326, 341, 341, 347, 347]}}, "density_of_states": {"bin_width_cm-1": 20, "percent_of_modes": [0, 7, 15, 9, 3, 2, 7, 4, 1, 0, 6, 6, 11, 5, 3, 3, 10, 6]}, "mean_frequency_cm-1": 179, "mean_frequency_by_element_cm-1": {"Ag": 80, "Ga": 170, "S": 248}, "debye_temperature_of_the_mean_frequency_K": 343, "widest_gap_cm-1": 42, "branch_groups": [{"branches": 16, "range_cm-1": [0, 139], "kinetic_energy_percent": {"Ag": 66, "Ga": 19, "S": 15}}, {"branches": 2, "range_cm-1": [146, 164], "kinetic_energy_percent": {"Ga": 60, "Ag": 21, "S": 19}}, {"branches": 2, "range_cm-1": [206, 214], "kinetic_energy_percent": {"S": 89}}, {"branches": 8, "range_cm-1": [228, 271], "kinetic_energy_percent": {"S": 88}}, {"branches": 2, "range_cm-1": [285, 309], "kinetic_energy_percent": {"S": 82, "Ga": 17}}, {"branches": 6, "range_cm-1": [324, 349], "kinetic_energy_percent": {"S": 81, "Ga": 19}}], "zero_point_energy_meV_per_atom": 33.3, "vibrational_free_energy_meV_per_atom": {"50 K": 32, "100 K": 26, "200 K": 4, "298 K": -28, "600 K": -170, "1000 K": -417}, "vibrational_entropy_J_per_K_mol_atoms": {"50 K": 6.6, "100 K": 14.6, "200 K": 27.3, "298 K": 36.1, "600 K": 52.8, "1000 K": 65.4}, "isochoric_heat_capacity_J_per_K_mol_atoms": {"50 K": 8.7, "100 K": 14.9, "200 K": 21.1, "298 K": 23.0, "600 K": 24.4, "1000 K": 24.8}, "isochoric_specific_heat_at_298_K_J_per_g_K": 0.362, "mean_on_site_force_constant_N_per_m": {"Ag": 63, "Ga": 161, "S": 129}, "rms_displacement_along_one_axis_at_298_K_Å": {"Ag": 0.162, "Ga": 0.121, "S": 0.128}, "rms_displacement_along_one_axis_at_0_K_Å": {"Ag": 0.052, "Ga": 0.047, "S": 0.055}, "rms_displacement_by_axis_at_298_K_Å": {"Ag": {"a": 0.177, "b": 0.151, "c": 0.163}, "Ga": {"a": 0.126, "b": 0.118, "c": 0.12}, "S": {"a": 0.132, "b": 0.125, "c": 0.129}}}, "ground_state": {"method": "r²SCAN", "program": "dft", "energy_above_hull_meV_per_atom": 76, "magnetic_order": "none"}, "notes_on_the_results": {"notes": ["The zone's boundary is listed only where a wave doubles the cell. The softest mode there has 57% of its kinetic energy on Ag, 22% on S and 20% on Ga, and moves the atoms mostly along c."]}, "run_times": {"this_property": ["r²SCAN single point, 236 runs: from 12 s (12 atoms, 256 k-points) to 4.2 min (24 atoms, 320 k-points) on 16 vCPUs, summing to 5.1 h.", "phonopy, phonon spectrum and thermal properties from given force constants (12 atoms): 2 s on 4 vCPUs (AMD EPYC).", "phonopy, phonon density of states from given force constants (12 atoms): 1 s on 4 vCPUs (AMD EPYC).", "phonopy, phonon dispersion from given force constants (12 atoms): 2 s on 4 vCPUs (AMD EPYC).", "Together these used 81 vCPU-hours."]}}